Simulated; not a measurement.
{"reaction": "BiMe2(hmds) → BiMe2 + hmds", "what": "Loss of hmds from (bis(trimethylsilyl)amido)dimethylbismuth as a radical, in the gas", "ligands": {"Me": "methyl", "hmds": "bis(trimethylsilyl)amido"}, "about": "Each species is calculated as one uncharged molecule in vacuum, in its lowest form found, whatever its form in a real solid, liquid or vapour. Molecules are chosen to fill series, and some have never been made.", "series": ["Loss of hmds from MMe2(hmds) as a radical, in the gas", "Loss of X from BiMe2X as a radical, in the gas", "Loss of hmds from Bi(hmds)Z2 as a radical, in the gas"], "method": {"program": "The DFT code, in Gaussian basis sets, with all electrons and scalar relativity (X2C).", "structures": "Shapes, conformers and spins were searched with the learned potential OrbMol-v2. The lowest few of each spin were then relaxed in PBE0-D3(BJ), which also gave the harmonic vibrations. That used x2c-TZVPPall on C and H, and the energies' basis on other atoms.", "energies": "Single points on those structures, each with a search for lower electronic states, in x2c-TZVPPall (quadruple zeta from K on) with added diffuse functions, and with no counterpoise correction. Open shells are unrestricted, and so is a singlet where that lowers it. Each species has the spin that is lowest in ωB97M-V, which is the main method. ωB97M(2) is a double hybrid.", "CCSD(T)": "On restricted Hartree–Fock orbitals, in x2c-TZVPPall, plus MP2's change on going to x2c-QZVPPall with added diffuse functions. Hf to Hg instead have cc-pwCVTZ-PP and cc-pwCVQZ-PP, with core potentials. The valence is correlated, with any shells just under it, and the rest is frozen. It isn't extrapolated to a complete basis.", "thermal_terms": "An ideal gas at 1 bar, of rigid rotors with PBE0-D3(BJ)'s unscaled harmonic vibrations. The entropy of modes under about 100 cm⁻¹ is damped by Grimme's formula. Only one conformer counts, so entropies and free energies of floppy molecules are rough. All the methods share these terms, and the spin–orbit shift.", "charges_and_bond_orders": "Intrinsic charges and spin populations come from the DFT code's own form of intrinsic atomic orbitals, and bond orders are Wiberg–Mayer indices in similar orbitals.", "spin_orbit_coupling": "Its shift is that of self-consistent two-component PBE0, in a triple-zeta basis with spin–orbit core potentials on heavy atoms. A light degenerate radical has its first-order lowering instead, and a free F, Cl or Br atom has its hydride's shift plus that lowering (an atom's from the DFT code's built-in PBE atom)."}, "check_against_measurements": "This reaction counts as unchecked, as the check had too few cases like it. On 36 measured main-group bond enthalpies (nearly all to H, halogens or alkyls, and none of them to Ga or In), ωB97M-V is off by a mean of 10 kJ/mol (3.1%), and passes the marks that were set beforehand.", "check_of_the_search": "Of 139 random reactions that were searched again, with 2.5 times the effort and other random starts, 0 of 263 species and 2 of 32 saddles came out over 4 kJ/mol lower. The largest fall in a barrier was 41 kJ/mol (13%). The reaction enthalpies moved by a mean of 0.1 kJ/mol (0.04%). That leaves out 1 whose repeat hadn't ended.", "products_less_reactants": {"enthalpy_at_298_K_kJ_per_mol": {"ωB97M-V": 251.7, "PBE0-D3(BJ)": 244.6, "r²SCAN-D4": 228.3, "ωB97M(2)": 262.3, "CCSD(T)": 261.8}, "agreement": "The 5 values agree on its sign. They span 34 kJ/mol, or 14% of ωB97M-V's.", "its_parts_kJ_per_mol": {"ωB97M-V electronic energy": 270.2, "spin–orbit shift": -9.8, "PBE0-D3(BJ) zero-point energy": -10.9, "heating to 298 K": 2.2}, "PBE0-D3(BJ)_entropy_at_298_K_J_per_mol_K": 217, "ωB97M-V_Gibbs_energy_at_1_bar_kJ_per_mol": {"298 K": 187, "500 K": 143, "700 K": 100}, "D3(BJ)_dispersion's_part_of_PBE0's_value_kJ_per_mol": 36.1}, "the_broken_bond_in_PBE0-D3(BJ)": {"ligand": "hmds", "distances_Å": {"Bi–N": 2.175}, "bond_order": 0.79, "relaxed_force_constant_N_per_m": 203, "ligand's_intrinsic_charge_e": -0.41, "ligand's_Bader_charge_e": -0.53, "electronic_energy_to_part_the_unrelaxed_fragments_kJ_per_mol": 280, "their_relaxation_afterwards_kJ_per_mol": {"the rest": -1, "the ligand": -17}}, "ceilings_on_the_rate": {"method": "A rough ceiling, as no path was searched: the equilibrium constant, times the rate at which the two products would rejoin if every collision of hard spheres 5 Å across did so, and at most kT/h. A barrier to rejoining, a change of spin or the need to line up makes the real rate lower, perhaps by powers of ten. It's the forward rate alone, in the high-pressure limit, so a small molecule at a reactor's pressure can be far slower, and a surface far faster. The rates aren't checked against measurements, and an error of 10 kJ/mol changes one 8-fold at 300 °C. The methods share their entropies, whose error can be tenfold too, and isn't in the spread.", "200 °C": {"log10_of_the_rate_per_s": {"ωB97M-V": -6.8, "PBE0-D3(BJ)": -6.0, "r²SCAN-D4": -4.2, "ωB97M(2)": -8.0, "CCSD(T)": -8.0}, "spread_across_methods_in_powers_of_ten": 3.8, "in_ωB97M-V": {"set_by": "the products' parting", "ΔH_kJ_per_mol": 250, "log10_of_the_prefactor_of_exp(−ΔH/RT)_per_s": 20.7}}, "300 °C": {"log10_of_the_rate_per_s": {"ωB97M-V": -2.0, "PBE0-D3(BJ)": -1.4, "r²SCAN-D4": 0.1, "ωB97M(2)": -3.0, "CCSD(T)": -3.0}, "spread_across_methods_in_powers_of_ten": 3.1, "in_ωB97M-V": {"set_by": "the products' parting", "ΔH_kJ_per_mol": 249, "log10_of_the_prefactor_of_exp(−ΔH/RT)_per_s": 20.6}}, "400 °C": {"log10_of_the_rate_per_s": {"ωB97M-V": 1.3, "PBE0-D3(BJ)": 1.9, "r²SCAN-D4": 3.1, "ωB97M(2)": 0.5, "CCSD(T)": 0.5}, "spread_across_methods_in_powers_of_ten": 2.6, "in_ωB97M-V": {"set_by": "the products' parting", "ΔH_kJ_per_mol": 247, "log10_of_the_prefactor_of_exp(−ΔH/RT)_per_s": 20.5}}}, "species": [{"species": "BiMe2(hmds)", "name": "(bis(trimethylsilyl)amido)dimethylbismuth", "formula": "C8H24BiNSi2", "spin": "singlet", "starts_relaxed": {"by the learned potential": 32, "by DFT, until clearly higher": 2}, "in_PBE0-D3(BJ)": {"bonds_to_the_centre": [{"ligand": "Me", "count": 2, "distances_Å": {"Bi–C": 2.252}, "bond_order": 0.92, "relaxed_force_constant_N_per_m": 178, "ligand's_intrinsic_charge_e": -0.25}, {"ligand": "hmds", "count": 1, "distances_Å": {"Bi–N": 2.175}, "bond_order": 0.79, "relaxed_force_constant_N_per_m": 203, "ligand's_intrinsic_charge_e": -0.41}], "angles_degrees": {"C–Bi–C": [91], "C–Bi–N": [95, 102]}, "centre's_charge_e": {"intrinsic": 0.9, "Bader": 1.18}, "dipole_moment_D": 1.4, "highest_filled_level_eV": -6.29, "orbital_gap_eV": 5.72, "zero_point_energy_kJ_per_mol": 789.4, "entropy_at_298_K_J_per_mol_K": 645, "strongest_harmonic_infrared_bands_[cm⁻¹,km/mol]": [[835, 126], [855, 139], [891, 362], [980, 478], [1270, 150]], "atoms_Å": "Bi 0.000 0.000 0.000; C -1.403 -1.653 0.609; H -1.232 -2.536 -0.005; H -2.432 -1.316 0.484; H -1.213 -1.889 1.655; C -0.714 1.274 1.716; H -1.785 1.399 1.542; H -0.230 2.248 1.693; H -0.561 0.798 2.680; C 1.486 -2.350 -1.785; Si 2.358 -2.276 -0.117; C 2.029 -3.913 0.743; C 4.184 -2.143 -0.527; N 1.777 -0.943 0.829; Si 2.323 -0.626 2.443; C 1.163 -1.363 3.724; C 4.013 -1.383 2.764; C 2.544 1.211 2.758; H 1.658 -1.455 -2.387; H 1.909 -3.195 -2.335; H 0.410 -2.520 -1.723; H 0.957 -4.044 0.912; H 2.381 -4.753 0.139; H 2.525 -3.972 1.714; H 4.437 -2.873 -1.300; H 4.830 -2.330 0.330; H 4.417 -1.149 -0.916; H 1.511 -1.142 4.736; H 1.128 -2.449 3.611; H 0.140 -0.992 3.637; H 4.268 -1.201 3.812; H 4.785 -0.917 2.150; H 4.049 -2.460 2.601; H 3.132 1.663 1.956; H 3.094 1.351 3.692; H 1.608 1.760 2.844"}}, {"species": "BiMe2", "name": "dimethylbismuth", "formula": "C2H6Bi", "spin": "doublet", "⟨S²⟩_in_ωB97M-V": 0.753, "starts_relaxed": {"by the learned potential": 16, "by DFT, until clearly higher": 1}, "in_PBE0-D3(BJ)": {"bonds_to_the_centre": [{"ligand": "Me", "count": 2, "distances_Å": {"Bi–C": 2.253}, "bond_order": 0.97, "relaxed_force_constant_N_per_m": 180, "ligand's_intrinsic_charge_e": -0.23}], "angles_degrees": {"C–Bi–C": [92]}, "centre's_charge_e": {"intrinsic": 0.46, "Bader": 0.62}, "centre's_intrinsic_spin_population": 1.03, "dipole_moment_D": 0.12, "highest_filled_level_eV": -5.34, "orbital_gap_eV": 3.03, "zero_point_energy_kJ_per_mol": 186.1, "entropy_at_298_K_J_per_mol_K": 333, "strongest_harmonic_infrared_bands_[cm⁻¹,km/mol]": [[478, 44], [803, 18], [1453, 11], [3060, 27], [3169, 14]], "atoms_Å": "Bi 0.000 0.000 0.000; C 0.480 -0.952 -1.985; H -0.381 -0.852 -2.646; H 0.712 -2.006 -1.841; H 1.336 -0.442 -2.425; C -0.292 2.024 -0.948; H -1.078 1.960 -1.699; H 0.639 2.332 -1.423; H -0.571 2.747 -0.183"}}, {"species": "hmds", "name": "bis(trimethylsilyl)aminyl radical", "formula": "C6H18NSi2", "smiles": "C[Si](C)(C)[N][Si](C)(C)C", "spin": "doublet", "⟨S²⟩_in_ωB97M-V": 0.754}], "run_times": ["search over shapes, conformers and spins, with the learned potential OrbMol-v2, 3 runs (9 to 36 atoms): 22 to 263 s each on 4 vCPUs (AMD EPYC, Intel Xeon).", "PBE0-D3(BJ) relaxations and vibrations, in the DFT code (36 atoms): 642 s on 16 vCPUs (AMD EPYC).", "single points in four functionals, with PBE0's charges and bond orders, in the DFT code (36 atoms): 288 s on 16 vCPUs (AMD EPYC).", "PBE0-D3(BJ) relaxations and vibrations, in the DFT code (9 atoms): 160 s on 4 vCPUs (AMD EPYC).", "single points in four functionals, with PBE0's charges and bond orders, in the DFT code (9 atoms): 63 s on 4 vCPUs (AMD EPYC).", "PBE0-D3(BJ) relaxations and vibrations, in the DFT code (27 atoms): 251 s on 8 vCPUs (AMD EPYC).", "single points in four functionals, with PBE0's charges and bond orders, in the DFT code (27 atoms): 218 s on 8 vCPUs (AMD EPYC).", "PBE0 single points without and with spin–orbit coupling, in the DFT code (36 atoms): 23 s on 16 vCPUs (AMD EPYC).", "CCSD(T) in a triple-zeta basis, and MP2 in a quadruple-zeta one, in the DFT code, 2 runs (27 to 36 atoms): 76 to 80 s each on one H200.", "PBE0 single points without and with spin–orbit coupling, in the DFT code (9 atoms): 11 s on 4 vCPUs (AMD EPYC).", "CCSD(T) in a triple-zeta basis, and MP2 in a quadruple-zeta one, in the DFT code (9 atoms): 61 s on 16 vCPUs (AMD EPYC).", "PBE0 single points without and with spin–orbit coupling, in the DFT code (27 atoms): 136 s on 8 vCPUs (AMD EPYC).", "PBE0-D3(BJ) single points of the two unrelaxed fragments, in the DFT code (27 atoms): 15 s on 16 vCPUs (AMD EPYC)."]}